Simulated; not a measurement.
{"formula": "Sr2Au2In3", "space_group": "C2/m", "property": "plasma frequency and Fermi velocity", "method": {"name": "r²SCAN", "program": "The DFT code and BoltzTraP2 26.3.1", "known_error": "In our tests on 28 metals, its plasma frequencies missed the measured ones by 13% in the median and were mostly too high, most of all in the magnets Fe and FeSn, at 1.7 and 2.6 times the measured."}, "notes": ["BoltzTraP2 interpolated the bands from 826 irreducible k-points. The sums over the Fermi surface are at 300 K, without spin–orbit coupling. The plasma frequency is Drude's, unscreened. All electrons are taken to have one mean free path λ, which isn't calculated. Correlations that make electrons heavier are left out."], "structure": {"cell": {"a": 11.403, "b": 4.58, "c": 7.87, "beta": 115.88}, "sites": [["Sr", "4i", 0.3581, 0, 0.2163], ["Au", "4i", 0.352, 0, 0.7809], ["In", "2a", 0, 0, 0], ["In", "4i", 0.1247, 0, 0.4378]], "relaxed_in": "r²SCAN", "starting_structure": "a calculated one from the Alexandria database"}, "values": {"plasma_frequency_eV": 4.33, "rms_fermi_velocity_1e5_m_per_s": 5.99, "resistivity_times_mean_free_path_1e-16_ohm_m2": 18.0, "lowest_plasma_frequency_eV": 3.27, "highest_plasma_frequency_eV": 5.02, "resistivity_times_mean_free_path_along_best_axis_1e-16_ohm_m2": 14.7, "resistivity_times_mean_free_path_along_worst_axis_1e-16_ohm_m2": 29.7}, "ground_state": {"method": "r²SCAN", "program": "dft", "energy_above_hull_meV_per_atom": 76, "magnetic_order": "none"}, "notes_on_the_results": {"notes": ["The plasma frequency is 5.02 eV at 22° from the normal to the ab plane, 4.51 along b and 3.27 at 3° from [10−1], with a root mean square of 4.33. On their own k-mesh, these sums have 0.53 states per eV and atom at the Fermi level.", "The resistivity times λ is 14.7 × 10⁻¹⁶ Ω m² at 22° from the normal to the ab plane, 15.3 along b and 29.7 at 3° from [10−1], with a harmonic mean of 18.0."]}, "run_times": {"this_property": ["r²SCAN single point with band energies, 5 runs (7 atoms, 240 k-points): from 11 s (bands at 113 k-points) to 20 s (bands at 320 k-points) on 16 vCPUs (AMD EPYC), summing to 79 s.", "BoltzTraP2, band interpolation and Boltzmann transport, 3 runs (7 atoms, 5 bands): from 6 s (113 irreducible k-points) to 9 s (826 irreducible k-points) on 4 vCPUs (AMD EPYC), summing to 22 s.", "Together these used 23 vCPU-minutes."]}}